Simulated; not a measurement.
{"property": "capture of carriers at a defect's level", "host": "wurtzite GaN", "formula": "GaN", "space_group": "P6_3mc", "defect": "As on a site of N next to Be on a site of Ga", "symbol": "As_N–Be_Ga", "level": "(0/-1)", "series": ["Capture at the levels of As_N–Be_Ga in wurtzite GaN", "Capture at the (0/-1) level of As_N in wurtzite GaN, alone and with a neighbouring defect", "Capture at the (0/-1) level of Be_Ga in wurtzite GaN, alone and with a neighbouring defect"], "method": "Every value is calculated by DFT, and not measured, in our plane-wave PAW DFT code. Each is under its method's name: the screened hybrid HSE06; DD-r²SCAN, which is r²SCAN with a share of 1/ε∞ = 0.184 of unscreened exact exchange; the middle-range hybrid HISS; or plain r²SCAN, whose gap is too narrow. The cell has 156 sites, on r²SCAN's lattice, with one mean-value k-point and smooth cutoffs centred on 480 eV (HSE06 and HISS) and 510 eV (DD-r²SCAN and r²SCAN). Each charge's start came from a search of many sites, shapes and spins in r²SCAN and HSE06, on an earlier build. HSE06 relaxed those starts. To find two states that a downhill path joins, one charge's structure is then given the other charge and relaxed. Each method relaxed both states at those spins, and followed each along the line through the minima, with closed shells kept unpolarised. Lower electronic states were searched for at both minima's structures, and not at the other points. The points take a looser SCF tolerance than the default, which moved a test's energy by under 0.2 meV. Where the carrier leaves its orbital on the defect, the difference of the two curves is extended as a straight line. Levels have Kumagai and Oba's correction (Phys. Rev. B 89, 195205), and count from that method's own band edges. The ions beyond the cell are added, as a second vibration that a point charge displaces, to the relaxation energies, Huang–Rhys factors, light, barriers and cross-sections. Cross-sections follow Alkauskas, Yan and Van de Walle (Phys. Rev. B 90, 075202), on each method's anharmonic curves. All take HSE06's electron–phonon coupling with the bands within 26 meV of the edge, uncorrected for the cell's charge, and a point charge's Sommerfeld factor at HSE06's harmonic mean mass. That analysis is by our own code. There is no spin–orbit coupling, dispersion term, vibrational entropy or narrowing of the gap by vibrations.", "lab_check": {"result": "This kind missed most of the marks that were set before it was compared with measurements. Only its levels passed. The figures are HSE06's, mostly for Si, Ge and GaN, and no gate oxide or silicon nitride was checked.", "levels": "Passed in HSE06 and DD-r²SCAN, and missed in the other two. 55 of 57 were found, and missed by 0.13 eV on average (10% of the gap), and by up to 0.67. DD-r²SCAN's missed by 0.13, HISS's by 0.18 and r²SCAN's by 0.28. Differences within a host missed by 0.14 eV, which is 90% of their mean size, though those over 0.2 eV had the right sign in 93% of pairs. The only three in oxides (Ga₂O₃ and ZnO) were all about 0.4 eV too shallow (34 to 71% of their depth). HSE06's gaps of GaN and AlN are 8% too narrow, and the other hybrids' 5 to 16% too wide. Oxides' gaps may be further off.", "relaxation_energies": "Missed. 20 were too large by 0.17 eV on average (53% of the measured mean), as an offset and not a factor, and the other hybrids' were larger still. In GaN about 0.07 eV of that comes from how the measured ones are defined. Changes within a host were good to 28%, and those over 0.1 eV had the right sign in 96% of pairs. Ten phonon energies were 37% too low, largely as they leave out the ions beyond the cell.", "light": "Missed. All 16 energies were too low, by 0.45 eV on average (17%; DD-r²SCAN's missed by 12% and HISS's by 11%) and by up to 1.3 in ZnO, though changes over 0.2 eV within a host all had the right sign. Ten widths in GaN were within 11% on average, but their order was unreliable.", "cross_sections": "Missed badly. 30 of 44 got a value. The 16 that release under three times their relaxation energy were off by a median factor of 10, and by up to 10⁵. The other 14 were off by a median factor of about 6,000, and by up to 10¹⁰ or more, nearly all too low, as were all 7 at attractive centres.", "barriers": "Missed. The cross-sections' own had a value for only 11, which missed by 0.02 eV on average, or as much as their size. Of the 16 classical barriers on the curves, 8 were under 0.1 eV, and the rest were 0.12 to 2.3 eV. So a high barrier or a small cross-section here doesn't show that the real capture is slow."}, "known_error": "A random sample, of 69 levels of 25 defects, was repeated in HSE06 in a cell about twice as large, at one k-point. In gaps over 2 eV the levels moved by 0.3% of the gap on average, the relaxation energies by 1.5% of their mean and the barriers by 5% of theirs. In narrower gaps those were 1.3%, 7% and 27%, the last mostly in a few cases. Cross-sections typically moved under twofold, but at worst by over 10⁵ (in Ge). By the later, fuller set of those repeats, about one in nine distances between the minima, and one in seven Huang–Rhys factors, moved by 10% or more. Searching 26 crossings in all coordinates changed their barriers by about 20% of their mean, and lowered 5 by over 0.1 eV. In a small cell, VASP's HSE06 repeated 172 sums of the two relaxation energies to 0.3% of their mean in the wider gaps, and to 0.5% in the narrower. In one more it ended in another electronic state, and was 55% higher. A barrier that rests on an extended curve is rough. Searching 61 defects again, with three times the random moves, found a lower state at 7 of their 183 stable charges (4%).", "definitions": "Q is the mass-weighted distance along the straight line from the higher charge's minimum (x = 0) to the lower's (x = 1). A charge's relaxation energy is its energy at the other's structure above its own minimum. Its phonon energy is from the cell's curvature along Q about that minimum, and its Huang–Rhys factor counts the phonons in its relaxation. A barrier on the curves is the least classical energy at which the two states meet, with the carrier at its band's edge. Tunnelling or a crossing off the line can make a real activation energy far lower, and a repulsive centre's field adds to it. Marcus's is (released − λ)²/4λ, for the mean relaxation energy λ, where the two are within twofold. A capture is inverted if it releases more than the final charge's relaxation energy. Light's energies are vertical ones, between the level and that band's edge. They're given where they lie in the gap and both charges keep the carrier on the defect, and don't show that it glows. A width is at half height, for a Gaussian. It takes one vibration along the line for all those in the cell, and so is narrower than they would give wherever soft and stiff ones both take part. A cross-section is for direct capture by many phonons alone, into one final structure, and is the coefficient over √(3kT/m), with the density-of-states mass. It leaves out capture through excited or hydrogen-like states, other vibrations, Auger capture and light, so a real one can be far larger. The carrier is taken to be in its band, though many oxides trap holes by themselves. A host's atom between the sites, with an empty site beside it, has sometimes just swung aside by about 1 Å, with its bonds whole. A small v is a vacancy.", "band_gap_eV": {"HSE06": 3.21, "DD-r²SCAN": 3.69, "HISS": 4.06, "r²SCAN": 2.36}, "level_above_valence_band_eV": {"HSE06": 1.39, "DD-r²SCAN": 1.61, "HISS": 1.69, "r²SCAN": 0.94}, "distance_between_the_minima_u½Å": {"HSE06": 1.41, "DD-r²SCAN": 1.44, "HISS": 1.54, "r²SCAN": 1.28}, "longest_move_of_an_atom_Å": {"HSE06": 0.12, "DD-r²SCAN": 0.12, "HISS": 0.13, "r²SCAN": 0.11}, "part_of_each_relaxation_energy_from_ions_beyond_the_cell_eV": 0.14, "states": [{"charge": 0, "net_spin_μB": 1, "structure_in_HSE06": "One Be lies 0.50 Å from a 4-fold site of Ga, with 3 N at 1.73 Å and 1 As at 2.28 Å. One As lies on a 4-fold site of N, with 1 Be at 2.28 Å and 3 Ga at 2.30 Å. Those two atoms are 2.28 Å apart.", "relaxation_energy_eV": {"HSE06": 0.54, "DD-r²SCAN": 0.57, "HISS": 0.64, "r²SCAN": 0.45}, "phonon_energy_meV": {"HSE06": 41, "DD-r²SCAN": 41, "HISS": 41, "r²SCAN": 40}, "Huang_Rhys_factor": {"HSE06": 11.0, "DD-r²SCAN": 12.0, "HISS": 14.0, "r²SCAN": 9.2}}, {"charge": -1, "net_spin_μB": 0, "structure_in_HSE06": "One Be lies 0.38 Å from a 4-fold site of Ga, with 3 N at 1.78 to 1.79 Å and 1 As at 2.12 Å. One As lies on a 4-fold site of N, with 1 Be at 2.12 Å and 3 Ga at 2.26 to 2.27 Å. Those two atoms are 2.12 Å apart.", "relaxation_energy_eV": {"HSE06": 0.6, "DD-r²SCAN": 0.63, "HISS": 0.71, "r²SCAN": 0.52}, "phonon_energy_meV": {"HSE06": 46, "DD-r²SCAN": 46, "HISS": 47, "r²SCAN": 45}, "Huang_Rhys_factor": {"HSE06": 12.0, "DD-r²SCAN": 12.0, "HISS": 14.0, "r²SCAN": 9.9}}], "electron_capture": {"reaction": "As_N–Be_Ga(0) + e⁻ → As_N–Be_Ga(-1)", "centre": "neutral", "energy_released_eV": {"HSE06": 1.82, "DD-r²SCAN": 2.08, "HISS": 2.37, "r²SCAN": 1.42}, "Marcus's_barrier_eV": {"HSE06": 0.68, "DD-r²SCAN": 0.92, "HISS": 1.07, "r²SCAN": 0.46}, "emitted_light_eV": {"HSE06": 1.22, "DD-r²SCAN": 1.45, "HISS": 1.66, "r²SCAN": 0.9}, "its_width_at_0_K_eV": {"HSE06": 0.43, "DD-r²SCAN": 0.44, "HISS": 0.46, "r²SCAN": 0.41}, "absorbed_light_that_frees_the_carrier_eV": {"HSE06": 2.36, "DD-r²SCAN": 2.65, "HISS": 3.01, "r²SCAN": 1.87}, "doubts_on_the_cross_section": "In HSE06 the capture releases over three times its relaxation energy, where one vibration gives far too little, and other routes usually take over. With the coupling at As_N–Be_Ga(0) instead, HSE06 gives 2.8e-22 cm².", "direct_multiphonon_cross_section_at_300_K_cm²": {"HSE06": 1.9e-23, "DD-r²SCAN": "under 1e-24", "HISS": "under 1e-24", "r²SCAN": 1.2e-21}, "in_HSE06": {"coupling_eV_per_u½Å": 0.0007, "coupling_taken_at": "As_N–Be_Ga(-1)", "Sommerfeld_factor_at_300_K": 1.0, "coefficient_at_300_K_cm³_per_s": 5e-16, "cross_section_cm²": {"150 K": 5.1e-24, "450 K": 9.6e-23}, "its_activation_energy_near_300_K_eV": 0.09}}, "hole_capture": {"reaction": "As_N–Be_Ga(-1) + h⁺ → As_N–Be_Ga(0)", "centre": "attractive", "energy_released_eV": {"HSE06": 1.39, "DD-r²SCAN": 1.61, "HISS": 1.69, "r²SCAN": 0.94}, "barrier_rests_on_an_extended_curve_in": "HSE06, DD-r²SCAN, HISS and r²SCAN", "Marcus's_barrier_eV": {"HSE06": 0.29, "DD-r²SCAN": 0.42, "HISS": 0.38, "r²SCAN": 0.11}, "emitted_light_eV": {"HSE06": 0.85, "DD-r²SCAN": 1.04, "HISS": 1.05, "r²SCAN": 0.5}, "its_width_at_0_K_eV": {"HSE06": 0.39, "DD-r²SCAN": 0.4, "HISS": 0.42, "r²SCAN": 0.36}, "absorbed_light_that_frees_the_carrier_eV": {"HSE06": 2.0, "DD-r²SCAN": 2.24, "HISS": 2.39, "r²SCAN": 1.46}, "doubts_on_the_cross_section": "An attractive centre often captures much faster through its hydrogen-like states.", "direct_multiphonon_cross_section_at_300_K_cm²": {"HSE06": 2.5e-16, "DD-r²SCAN": 1.1e-17, "HISS": 3e-17, "r²SCAN": 1.7e-14}, "its_range_among_the_hybrids_in_decades": 1.4, "in_HSE06": {"coupling_eV_per_u½Å": 0.068, "coupling_taken_at": "As_N–Be_Ga(0)", "Sommerfeld_factor_at_300_K": 12.0, "coefficient_at_300_K_cm³_per_s": 2.5e-09, "cross_section_cm²": {"150 K": 2.4e-16, "450 K": 4.1e-16}, "its_activation_energy_near_300_K_eV": 0.02}}, "agreement_between_methods": {"the_level_lies": {"in the gap's lower half": "HSE06, DD-r²SCAN, HISS and r²SCAN"}, "the_lower_barrier_on_the_curves_is": {"the hole's": "HSE06, DD-r²SCAN, HISS and r²SCAN"}, "the_electron's_capture_is": {"inverted": "HSE06, DD-r²SCAN, HISS and r²SCAN"}, "the_hole's_capture_is": {"inverted": "HSE06, DD-r²SCAN, HISS and r²SCAN"}, "range_of_λ_among_the_hybrids_as_percent_of_its_mean": 16}, "atoms_in_HSE06": {"orbital_that_takes_the_carrier": "By Löwdin's projections at x = 0.5 and one k-point, which can make like atoms differ, it has 50% on As1 (mostly p), 6% on N2 (mostly p), 6% on N1 (mostly p) and 6% on N3 (mostly p), and 4% on the half of the atoms that is furthest from the defect.", "bonds_and_near_distances_that_change_most_Å_from_0_to_-1": ["Be1–As1 2.282 → 2.115", "N3–Be1 1.735 → 1.794", "N1–Be1 1.731 → 1.785", "N2–Be1 1.733 → 1.786", "Ga4–N2 1.952 → 1.909", "N1–Ga5 1.951 → 1.909"], "columns": "atom | place at x = 0, in Å from the defect's middle | move to x = 1, in Å | moments at x = 0 and 1, in μB | Bader charges likewise", "nearest_atoms": ["Be1 | 0.93 0.54 0.40 | -0.09 -0.06 -0.04 | 0.05 0.00 | 1.69 1.69", "As1 | -0.93 -0.54 -0.40 | 0.04 0.02 0.03 | 0.44 0.00 | -0.82 -1.18", "N1 | 0.57 2.05 -0.36 | 0.03 0.05 0.00 | 0.07 0.00 | -1.81 -1.81", "N2 | 2.06 -0.53 -0.36 | 0.06 0.00 0.00 | 0.07 0.00 | -1.81 -1.81", "N3 | 0.57 0.33 2.08 | 0.02 0.01 0.05 | 0.06 0.00 | -1.81 -1.81", "Ga1 | -1.04 -2.71 0.34 | -0.04 0.04 -0.04 | 0.03 0.00 | 1.49 1.46", "Ga2 | -2.86 0.46 0.34 | 0.02 -0.06 -0.04 | 0.03 0.00 | 1.49 1.45", "Ga3 | -1.04 -0.60 -2.69 | -0.03 -0.01 0.07 | 0.03 0.00 | 1.51 1.47", "Ga4 | 3.72 0.32 0.23 | 0.01 0.00 0.00 | 0.01 0.00 | 1.67 1.68", "Ga5 | 2.13 3.07 0.22 | 0.01 0.00 0.00 | 0.01 0.00 | 1.67 1.68"]}, "curves_in_HSE06": {"columns": "x | Q in u½Å | the cell's energy in eV above its own minimum, of As_N–Be_Ga(0) | of As_N–Be_Ga(-1). Brackets mark a point that the curve leaves out, as one charge's electrons are changing their state there or before it, and a dash one that wasn't obtained.", "points": ["-2.67 | -3.76 | 2.588 | 5.141", "-1.94 | -2.72 | 1.390 | 3.474", "-1.25 | -1.76 | 0.592 | 2.142", "-0.59 | -0.84 | 0.137 | 1.126", "0.00 | 0.00 | 0.000 | 0.462", "0.25 | 0.35 | 0.025 | 0.264", "0.50 | 0.70 | 0.100 | 0.119", "0.75 | 1.05 | 0.225 | 0.030", "1.00 | 1.41 | 0.401 | 0.000", "1.54 | 2.16 | 0.948 | 0.149", "2.07 | 2.91 | (1.653) | 0.615", "2.60 | 3.65 | – | 1.418", "3.12 | 4.39 | – | 2.623"]}, "host_crystal": {"primitive_cell_Å": ["3.1839 0.0000 0.0000", "-1.5920 2.7574 0.0000", "0.0000 0.0000 5.1846"], "supercell_matrix": [[3, -1, 1], [-2, -3, 2], [1, -2, -2]], "nearest_image_Å": 12.6, "means_over_directions_in_r²SCAN": {"optical_permittivity": 5.43, "static_permittivity": 9.95, "mean_longitudinal_optical_phonon_meV": 91}, "masses_of_one_band_and_valley_in_HSE06": {"electron": {"density_of_states": 0.2, "harmonic_mean": 0.2}, "hole": {"density_of_states": 1.4, "harmonic_mean": 0.51}}}, "run_times": ["HSE06 relaxation and search for lower electronic states in our DFT code, 3 runs (156 atoms): 22 to 36 s each on one H100.", "HSE06 in our DFT code: both charges' relaxations, the points of both curves, and the searches for lower electronic states (156 atoms): 169 s on one H100.", "HSE06 relaxation of the perfect supercell, and band edges in the primitive cell, in our DFT code (156 atoms): 19 s on one H200.", "HSE06 electron–phonon couplings with the band edges in our DFT code (156 atoms): 118 s on one H100.", "DD-r²SCAN in our DFT code: both charges' relaxations, the points of both curves, and the searches for lower electronic states (156 atoms): 214 s on one H100.", "DD-r²SCAN relaxation of the perfect supercell, and band edges in the primitive cell, in our DFT code (156 atoms): 17 s on one H200.", "HISS in our DFT code: both charges' relaxations, the points of both curves, and the searches for lower electronic states (156 atoms): 305 s on one H100.", "HISS relaxation of the perfect supercell, and band edges in the primitive cell, in our DFT code (156 atoms): 28 s on one H200.", "r²SCAN in our DFT code: both charges' relaxations, the points of both curves, and the searches for lower electronic states (156 atoms): 825 s on 32 vCPUs (AMD EPYC 9755).", "r²SCAN relaxation of the perfect supercell, and band edges in the primitive cell, in our DFT code (156 atoms): 12 s on one H200."]}